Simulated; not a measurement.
{"formula": "NbFe5", "space_group": "F-43m", "property": "Bader charges", "method": {"name": "r²SCAN, with Bader's analysis of the density", "program": "our DFT code", "known_error": "In our tests on over 100 crystals, our DFT code's and VASP's mean charges of an element differed by 0.01 e in the median, and by about 0.3 e at most, in perchlorates, where our DFT code's match a calculation with all the electrons."}, "notes": ["Sites are numbered by element in the order of the structure's list, and are given only where an element's atoms differ by 0.05 e or more.", "A Bader charge is not an oxidation state: in a salt it's usually smaller, and in an alloy it also counts how the atoms share the space.", "Our own script averages the atoms' charges, and gives any maximum of the density on a bond between two like atoms of a non-metal or metalloid to those atoms.", "Electrons between the atoms, as in an electride, count as an atom's unless the density has a maximum there.", "The remaining notes are on the crystal's structure and ground state.", "r²SCAN can give a metal moments that are too large, or that the real one lacks, and can choose the wrong order."], "values": {"mean_charges_e": {"Nb": 1.06, "Fe": -0.21}, "charges_of_unlike_sites_e": {"Fe1": 0.16, "Fe2": -0.3}, "mean_basin_volumes_Å3": {"Nb": 14.4, "Fe": 12.6}}, "structure": {"cell": {"a": 6.763}, "sites": [["Nb", "4a", 0, 0, 0], ["Fe", "4c", 0.25, 0.25, 0.25], ["Fe", "16e", 0.6246, 0.6246, 0.6246]], "relaxed_in": "r²SCAN", "starting_structure": "a calculated one from the Alexandria database"}, "ground_state": {"method": "r²SCAN", "program": "our DFT code", "energy_above_hull_meV_per_atom": 0, "magnetic_order": "ferrimagnetic"}, "run_times": {"this_property": ["Our DFT code, r²SCAN single point with Bader charges (6 atoms, 11×11×11 k-mesh, spin-polarised): 36 s on 4 vCPUs (AMD EPYC)."]}}